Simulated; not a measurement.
{"formula": "K3CdB5O10", "space_group": "P2_1/c", "property": "relaxed structure and ground state", "method": {"name": "AM05", "program": "VASP 6.6.1", "in_general": "The crystal is relaxed with density functional theory in VASP, a plane-wave PAW code, using AM05, a GGA functional, with spin. DFT starts from a learned potential's guess (PET-MAD or PET-OMat) where that lies near the starting structure, and from the starting structure too where the guess goes far. A few collinear magnetic orders are tried wherever a moment survives, and the relaxation keeps the starting symmetry unless such an order lowers it. All this is at 0 K, for perfectly ordered crystals, without zero-point energy, spin–orbit coupling, a Hubbard U or long-range dispersion forces. VASP gives the energies, forces and stresses, and our own optimiser moves the atoms and the cell, with the stress corrected for the finite cutoff."}, "values": {"volume_Å3_per_atom": 14.73, "density_g_per_cm3": 2.63, "band_gap_eV": 3.85, "least_direct_gap_eV": 3.95, "magnetic_order": "none"}, "structure": {"cell": {"a": 7.811, "b": 19.484, "c": 8.5, "beta": 120.1}, "sites": [["K", "4e", 0.1812, 0.0743, 0.1314], ["K", "4e", 0.1777, 0.0778, 0.6549], ["K", "4e", 0.2512, 0.7512, 0.0922], ["Cd", "4e", 0.3161, 0.6045, 0.3677], ["B", "4e", 0.0991, 0.1995, 0.3372], ["B", "4e", 0.3487, 0.2095, -0.0308], ["B", "4e", 0.315, 0.5809, 1.0137], ["B", "4e", 0.318, 0.5822, 0.726], ["B", "4e", 0.4603, 0.1656, 0.5242], ["O", "4e", 0.1503, 0.2305, 0.866], ["O", "4e", 0.0911, 0.6838, 0.2703], ["O", "4e", 0.2464, 0.1505, 0.4218], ["O", "4e", 0.24, 0.554, 0.1124], ["O", "4e", 0.2504, 0.5541, 0.8384], ["O", "4e", 0.2441, 0.5556, 0.5579], ["O", "4e", 0.3841, 0.1416, -0.0096], ["O", "4e", 0.4944, 0.2405, 0.541], ["O", "4e", 0.4463, 0.6353, 0.074], ["O", "4e", 0.4535, 0.6353, 0.7921]], "relaxed_in": "AM05", "starting_structure": "a measured one from the Crystallography Open Database", "before_relaxation": {"space_group": "P2_1/c", "cell": {"a": 7.671, "b": 19.177, "c": 8.287, "beta": 120.98}, "sites": [["K", "4e", 0.1346, 0.0781, 0.1411], ["K", "4e", 0.1557, 0.0655, 0.7015], ["K", "4e", 0.2741, 0.7474, 0.0544], ["Cd", "4e", 0.3726, 0.5973, 0.3479], ["B", "4e", 0.0626, 0.1896, 0.3656], ["B", "4e", 0.309, 0.2165, 0.0004], ["B", "4e", 0.3367, 0.5742, 0.9767], ["B", "4e", 0.3502, 0.5694, 0.6865], ["B", "4e", 0.4313, 0.1584, 0.5632], ["O", "4e", 0.108, 0.2398, 0.8995], ["O", "4e", 0.1278, 0.6717, 0.2573], ["O", "4e", 0.213, 0.1415, 0.4584], ["O", "4e", 0.2631, 0.5475, 0.0768], ["O", "4e", 0.2666, 0.5473, 0.794], ["O", "4e", 0.2968, 0.5353, 0.5273], ["O", "4e", 0.3392, 0.1478, 0.0156], ["O", "4e", 0.4624, 0.2343, 0.5782], ["O", "4e", 0.4744, 0.6282, 0.0375], ["O", "4e", 0.4754, 0.6268, 0.7457]]}}, "measured": ["Measured at an unlisted temperature: a = 7.671 Å, b = 19.177 Å, c = 8.287 Å and β = 120.98° (Yu et al., Journal of Solid State Chemistry, 2011; COD 1563216). The relaxed volume is 7.1% larger. In the measured cell, the relaxed fractional coordinates put the farthest atom 0.70 Å from its measured place. One K atom's 7 nearest O in the measured crystal lie at a mean of 2.88 Å, and in the relaxed one the same atoms lie at a mean of 3.07 Å. Either the calculation or the measurement may be at fault, since published coordinates are often much less sure than the cell."], "notes_on_the_results": {"notes": ["Relaxed K₃CdB₅O₁₀: space group P2_1/c, 76 atoms in the primitive cell, 14.73 Å³ per atom, 2.63 g/cm³", "Neighbours: K1 has 6 O at 2.70 to 2.97 Å [1 more O at 3.40 Å]. K2 has 7 O (5 at 2.67 to 2.93 and 2 at 3.40 to 3.54 Å) [1 more O at 3.76 Å]. K3 has 7 O (6 at 2.69 to 2.77 and 1 at 3.35 Å) [1 more O at 3.59 Å]. Cd has 4 O (1 at 2.15, 1 at 2.17 and 2 at 2.18 Å) [CdO₄ tetrahedron, angles 98 to 120°]. B1, B2, B3 and B4 have 3 O at 1.33 to 1.41 Å. B5 has 4 O at 1.48 Å. O1 has 2 B at 1.41 Å (121° apart) and 3 K (1 at 3.35, 1 at 3.54 and 1 at 3.59 Å). O2, O4, O6 and O7 have 1 B at 1.33 to 1.35 Å, 1 Cd at 2.15 to 2.18 Å (B–O–Cd 117 to 147°) and 2 K at 2.67 to 2.93 Å. O3, O8, O9 and O10 have 2 B at 1.38 to 1.48 Å (125 to 126° apart) and 2 K at 2.70 to 2.97 Å. O5 has 2 B at 1.41 Å (121° apart) and 2 K at 2.95 and 3.40 Å. The shortest K–B distance is 3.20 Å, K–Cd 3.57 Å and K–K 3.88 Å.", "DFT ends in this structure from a learned potential's guess, which lay near the starting structure.", "Elemental O couldn't be calculated in AM05, so there is no formation energy.", "Magnetism: no moments survive from a start with parallel spins.", "Band gap (AM05): 3.85 eV, indirect, from a point near k = (0.25, 0, −0.46) to Γ. The least direct gap is 3.95 eV, at Γ. Here k is in the reciprocal axes of the conventional cell."]}, "run_times": {"this_calculation": ["The learned potential PET-MAD, first guess at the structure, which DFT may not use (76 atoms): 24 s on 4 vCPUs (Intel Xeon).", "VASP, AM05 single point, 2 runs (76 atoms): 20 min (20 k-points) and 2.6 h (9 k-points, spin-polarised, light settings) on 32 vCPUs.", "The learned potential PET-OMat, finite-difference Hessian to precondition DFT's relaxation (76 atoms): 25 s on 4 vCPUs (Intel Xeon).", "VASP, AM05 relaxation (76 atoms, 9 k-points, 15 steps): 7.8 h on 32 vCPUs (Intel Xeon).", "VASP, AM05 single point with band energies (76 atoms, 10 k-points, bands at 58 k-points): 61 min on 32 vCPUs (AMD EPYC).", "Together these used 377 vCPU-hours."]}}